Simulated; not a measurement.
{"formula": "BeCl2", "space_group": "Ibam", "property": "point defect", "of": {"defect": "Li on Be's site"}, "method": {"name": "r²SCAN+rVV10 supercell at one k-point, searched from several starting structures in PBEsol, corrected for its size, and set against HSE06's band edges", "program": "VASP 6.6.1, with our DFT code for the band edges and the permittivity, and pydefect 0.10.1 for the correction", "known_error": "Twenty-four acceptors' levels were 0.26 eV from measured ones on average, and mostly too deep, and localised holes were up to 0.8 eV too deep; formation energies were 0.5 eV off for Schottky and Frenkel pairs, nearly all in halides, and a like calculation of neutral oxygen vacancies was 0.8 eV off."}, "notes": ["Charges from +1 to −1 were calculated, in a supercell of 48 atoms whose images lie 10.4 Å apart. There, at one mean-value k-point, away from Γ, VASP relaxed nine defect structures with PBEsol, and then, with r²SCAN+rVV10, the best at each charge that the defect held. A relaxation stops, often at its first step in the second functional, once it is predicted to gain under 4 meV more in the first or 8 meV in the second, and that gain is counted. One that runs out of steps may have up to 50 meV left. The size correction (after Kumagai and Oba) uses a static permittivity of 3.0 to 4.8 by axis.", "The remaining notes are on the crystal's structure and ground state.", "A real form can lie above another if it is made at high pressure or temperature. DFT can also misrank two forms, as r²SCAN puts rutile above anatase, and hcp Co above bcc.", "The gap of a halide in r²SCAN+rVV10 is typically 25 to 35% too narrow, by our tests."], "caution": "Some of these results are doubtful; see the notes after them.", "structure": {"cell": {"a": 5.155, "b": 9.693, "c": 5.204}, "sites": [["Be", "4a", 0, 0, 0.25], ["Cl", "8j", 0.2129, 0.1135, 0]], "relaxed_in": "r²SCAN+rVV10", "starting_structure": "a measured one from the Crystallography Open Database"}, "values": {"host_band_gap_eV": 7.85, "stable_charges": [0, -1], "further_charges_may_be_stable": true, "transition_levels": [{"charges": "0/-1", "above_valence_band_eV": 2.67, "below_conduction_band_eV": 5.19, "kind": "hole localised at the defect"}], "formation_energy_with_fermi_level_at_valence_band_top_eV": {"0": 1.44, "-1": 4.11}, "formation_energy_with_fermi_level_in_mid_gap_eV": 0.18, "growth_for_these_energies": {"favours_the_defect": "most", "chemical_potentials_from_elements_at_0_K_eV": {"Li": -3.11, "Be": -2.67}, "in_equilibrium_with": ["Cl₂ gas at 1000 K and 1 bar", "solid Li₂BeCl₄ from the Materials Project"]}, "unpaired_electrons": {"0": 1, "-1": 0}, "capture_of_a_carrier": {"charge_before": 0, "captures": "electron", "zero_phonon_line_eV": 5.19, "relaxation_energy_eV": 1.78, "mean_phonon_energy_meV": null, "huang_rhys_factor": null, "classical_barrier_to_nonradiative_capture_eV": null, "emission_peak_if_radiative_eV": 3.4, "emission_width_at_300_K_eV": 0.77}}, "ground_state": {"method": "r²SCAN+rVV10", "program": "our DFT code", "energy_above_hull_meV_per_atom": 16, "magnetic_order": "none"}, "notes_on_the_results": {"notes": ["Aligned by the mean electrostatic potential, HSE06's valence-band top lies 0.63 eV below r²SCAN+rVV10's, and its conduction-band bottom 0.21 eV above r²SCAN+rVV10's, whose gap is 7.01 eV with the supercell's settings. Unless it is said below, a deep level stays put while those edges move, so its depth changes by that edge's shift.", "At the level (0/−1) the hole is localised on a pair of Cl that were 3.90 Å apart. Its energy is taken from the orbital that it empties, in the distorted cell with that orbital filled, since r²SCAN would spread it out, and moves with the valence-band top from r²SCAN to HSE06. It isn't known whether the defect can turn positive, since no starting structure put a second hole into the first one's distortion.", "At a charge of −1, it has 4 Cl at 2.28 Å and 2 Be at 2.62 Å, where Be had 4 Cl at 2.03 Å and 2 Be at 2.60 Å. At a charge of 0 the defect has the localised hole. It is shared by two Cl, which close from 3.90 to 2.70 Å and hold 52% and 42% of its orbital.", "At a charge of 0 the defect can capture an electron from the conduction-band bottom, which frees 5.19 eV. The atoms then rearrange, by 8.0 amu^½ Å in mass-weighted distance, and give 1.78 eV to phonons, so the emission peaks at 3.40 eV. Of that relaxation, 0.22 eV is the correction for the cell's size, mostly for the ions' polarisation beyond it. The motion and its forces are only those within the cell. An atom moves by 1.5 Å or more, so that distance is too long if a like site lies nearer. By the forces that set off that motion, the phonons' mean energy is 37 meV, and so the Huang–Rhys factor is 48. That makes the band 0.61 eV wide at half its height in the cold, and 0.77 eV at 300 K. The two states' parabolas cross 1.6 eV up, which is the classical barrier to capture without light. Any error in HSE06's gap passes into these energies. One pair of parabolas doesn't describe so long a move, so the phonons' energy, the Huang–Rhys factor and the barrier can't be trusted. The electron is taken from its band's edge, though by this method it first traps itself in this crystal, by 0.83 eV, which would lower the zero-phonon line by as much. In our tests in GaN, this method's emission peaks were 0.15 to 0.9 eV too low.", "These further numbers aren't settled. A state at a charge of +1 isn't counted, since this method can't put a further, loosely held hole on the same footing as the trapped first one. If it is counted, then by r²SCAN+rVV10's own states, at +1, 0 and −1, without the trapped one, (+1/0) lies 0.22 eV above the valence-band top.", "By this method a hole also traps itself in the perfect crystal, by 0.55 eV, so no more than the rest of its depth binds it to the defect.", "Cl₂ is taken as no richer than at 1000 K and 1 bar, and all else is at 0 K. With the Fermi level less than 3.74 eV below the conduction-band bottom its energy is below zero, so it would form until it had pushed the Fermi level back. The supercell's shape and volume were held, and the strain around this Li reaches its images, so the formation energies may be too high or too low.", "Only the nearest neighbours are listed, so longer bonds may be left out. HSE06 often makes so wide a gap too narrow, by a few tenths of an eV or, in the widest, by over 2 eV, so levels may lie further from one edge or both than is given, and one just inside the true gap may be missed. The edges' error also passes into the formation energies of charged states, and of those with a shallow or localised carrier.", "The remaining notes are on the crystal's structure and ground state.", "The crystal lies 16 meV per atom above another structure of this formula, a measured one (COD 1526854) in space group I4_1/acd."]}, "run_times": {"this_property": ["Our DFT code, r²SCAN single point, 2 runs (6 atoms): 5 s (75 k-points) and 6 s (300 k-points) on 4 vCPUs (AMD EPYC).", "Our DFT code, r²SCAN single point with band energies, 2 runs (6 atoms, 75 k-points): 5 s (bands at 11 k-points) and 6 s (bands at 96 k-points) on 4 vCPUs (AMD EPYC).", "Our DFT code, HSE06 single point with band energies (6 atoms, 48 k-points, bands at 2 k-points): 14 s on 16 vCPUs (Intel Xeon).", "Our DFT code, r²SCAN single point with band energies (6 atoms, 128 k-points, bands at 4 k-points): 6 s on 4 vCPUs (Intel Xeon).", "Our DFT code, r²SCAN DFPT Γ-point phonons, permittivity and Born charges with their ground state (6 atoms, 75 k-points, further k-points of its own for the field's response): 11 s on 4 vCPUs (AMD EPYC).", "pydefect, finite-size charge corrections, 13 runs: 2 to 4 s each on 4 vCPUs (Intel Xeon), summing to 32 s.", "Its runs, timed or not, include those on the perfect crystal, and any on an element, but not those behind its hull of competing phases."]}}